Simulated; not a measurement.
{"formula": "Na7Co2O6", "space_group": "C2/c", "property": "relaxed structure and ground state", "method": {"name": "BLYP", "program": "dft", "in_general": "The crystal is relaxed with density functional theory in a plane-wave PAW code, using BLYP, a GGA functional, with spin. DFT starts from a learned potential's guess (PET-MAD or PET-OMat) where that lies near the starting structure, and from the starting structure too where the guess goes far. A few collinear magnetic orders are tried wherever a moment survives, and the relaxation keeps the starting symmetry unless such an order lowers it. All this is at 0 K, for perfectly ordered crystals, without zero-point energy, spin–orbit coupling, a Hubbard U or long-range dispersion forces.", "caveats": ["The ground state's runs didn't search the filling of the open d or f shell, so a state of lower energy, perhaps with a gap, may have been missed."]}, "structure": {"cell": {"a": 14.91, "b": 5.846, "c": 10.678, "beta": 104.77}, "sites": [["Na", "4e", 0, 0.0727, 0.25], ["Na", "8f", 0.0609, 0.3644, 0.651], ["Na", "8f", 0.1692, 0.4057, 0.4066], ["Na", "8f", 0.2221, 0.0425, 0.804], ["Co", "8f", 0.1248, 0.1186, 0.0389], ["O", "8f", 0.0942, 0.2346, 0.8764], ["O", "8f", 0.1221, 0.2712, 0.1901], ["O", "8f", 0.1735, 0.1689, 0.5819]], "relaxed_in": "BLYP", "starting_structure": "a measured one from the Crystallography Open Database", "before_relaxation": {"space_group": "C2/c", "cell": {"a": 14.603, "b": 5.813, "c": 10.586, "beta": 104.97}, "sites": [["Na", "4e", 0, 0.0718, 0.25], ["Na", "8f", 0.0603, 0.3633, 0.6507], ["Na", "8f", 0.167, 0.4054, 0.4053], ["Na", "8f", 0.2239, 0.0334, 0.806], ["Co", "8f", 0.1238, 0.1159, 0.039], ["O", "8f", 0.0958, 0.2322, 0.8764], ["O", "8f", 0.1205, 0.2742, 0.1872], ["O", "8f", 0.1733, 0.1696, 0.5803]]}}, "values": {"volume_Å3_per_atom": 15.0, "density_g_per_cm3": 2.77, "formation_energy_eV_per_atom": -1.43, "band_gap_eV": 0.0, "magnetic_order": "antiferromagnetic", "net_spin_moment_μB_per_formula_unit": 0.0, "largest_atomic_spin_moment_μB": 2.35}, "measured": ["Measured at an unlisted temperature: a = 14.603 Å, b = 5.813 Å, c = 10.586 Å and β = 104.97° (Sofin et al., Solid State Sciences 6, 1163, 2004; COD 1534980). The relaxed volume is 3.7% larger. In the measured cell, the relaxed fractional coordinates put every atom within 0.06 Å of its measured place."], "notes_on_the_results": {"notes": ["Relaxed Na₇Co₂O₆: space group C2/c, 30 atoms in the primitive cell, 15.00 Å³ per atom, 2.77 g/cm³", "Neighbours: Na1 has 4 O (2 at 2.38 and 2 at 2.46 Å) [NaO₄, with angles of 86, 98, 122 and 125°]. Na2 and Na3 have 4 O at 2.30 to 2.45 Å [NaO₄, with angles of 88 to 130°]. Na4 has 5 O at 2.41 to 2.78 Å [distorted NaO₅ square pyramid]. Co has 3 O (1 at 1.81, 1 at 1.84 and 1 at 1.85 Å) [CoO₃ trigonal plane]. O1 and O2 have 1 Co at 1.81 to 1.85 Å and 5 Na at 2.31 to 2.55 Å. O3 has 1 Co at 1.84 Å and 5 Na (4 at 2.30 to 2.41 and 1 at 2.78 Å). The shortest Na–Co distance is 2.99 Å, Na–Na 2.99 Å and Co–Co 3.86 Å.", "Formation energy: −1.430 eV per atom, from bcc Na (space group Im-3m), ferromagnetic hcp Co (space group P6_3/mmc) and O₂ molecules.", "Magnetism: antiferromagnetic, with no net moment. Spins are opposed in all of the Co–Co pairs at 3.86 Å and in all at 4.31 Å. The spins form alternating (010) layers, 1.5 Å apart. The moments within atomic spheres, whose radii are about 0.4 of each atom's shortest bond and so grow with it, are Co ±2.35, O1 ±0.26, O2 ±0.25, O3 ±0.27 μB.", "This is the lowest state found from 11 collinear starts. On the structure relaxed from parallel spins, rougher runs with fewer k-points give the states these energies in meV per Co, by the share of Co–Co pairs that are opposed: this order (all at 3.86 Å, all at 4.31 Å and all at 5.52 Å), −8.4; all at 3.86 Å, none at 4.31 Å and none at 5.52 Å, −4.7; none at 3.86 Å, all at 4.31 Å and all at 5.52 Å, −3.9; half at 3.86 Å, half at 4.31 Å and half at 5.52 Å, −1.2; parallel, 0. With the full k-points, and relaxed only where that promised a gain, this state lies 8.4 meV per Co below parallel spins. Relaxing this order promised next to no gain, so its structure is the one to which the parallel start relaxed. The list leaves out further states, from −1.1 up.", "Band gap (BLYP): none, or under 0.05 eV. Its Fermi level lies less than 0.1 eV above a gap of about 0.6 eV, with 2 electrons between them for every 30 atoms, and less than 0.1 eV below a gap of about 0.3 eV, with 2 holes between them for every 30 atoms. The density of states at the Fermi level, averaged over about 0.1 eV, is 0.66 per eV per atom."]}, "run_times": {"this_calculation": ["The learned potential PET-OMat, first guess at the structure, which DFT may not use (30 atoms): 11 s on 4 vCPUs (AMD EPYC).", "BLYP single point (30 atoms, 24 k-points, spin-polarised): 23 s on 4 vCPUs (AMD EPYC).", "BLYP single point, 14 runs: from 10 s (30 atoms, 72 k-points, light settings) to 96 s (30 atoms, 240 k-points, spin-polarised) on 16 vCPUs, summing to 7.0 min.", "BLYP relaxation (30 atoms, 108 k-points, spin-polarised, 5 steps): 43 s on 16 vCPUs (Intel Xeon).", "BLYP single point with band energies (30 atoms, 240 k-points, bands at 166 k-points, spin-polarised): 3.3 min on 16 vCPUs (AMD EPYC).", "Together these used 3.0 vCPU-hours."]}}